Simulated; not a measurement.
{"formula": "Al2BiAs", "space_group": "I-42d", "property": "lattice thermal conductivity", "of": {"temperature_K": 300}, "method": {"name": "the phonons' Boltzmann equation with three-phonon, four-phonon and isotope scattering, and wave-like tunnelling between branches, on forces from r²SCAN+rVV10", "program": "The DFT code, phono3py 4.13 and FourPhonon 1.3, with our own scripts for the force constants", "known_error": "In our test of r²SCAN near 300 K on 44 crystals that are bonded in three dimensions, it lay typically 13% above single crystals' measured values and 50% above polycrystals', and one in ten was off by a factor of 2."}, "notes": ["Bi and As are ordered here on sites with like surroundings, over which a real sample may mix them at random. The conductivity is the ordered model's. Scattering by disorder is left out, so the disordered alloy's may be several times lower, above all where it mixes unlike masses.", "The conductivity is a mean over directions, for the perfect lattice as it is at 0 K, whether or not that survives to this temperature.", "The force constants were fitted to the forces in 140 randomly displaced supercells, with Born charges found by perturbation theory with r²SCAN.", "The strongest bonds set the cubic forces' share, which says little of a loosely held atom.", "The carriers' medians are weighted by the heat that each mode carries, and that of the free path needn't be the product of the other two. These medians follow whichever modes still carry the heat, so more scattering can raise them.", "Branches are counted from the lowest at each wavevector.", "The phonons' mesh has 1,210 wavevectors, and a listed mode's share of the heat is that of all its equivalent wavevectors together. The modes nearest Γ also stand for the longer waves that the mesh misses, so their shares, and those of the lowest frequencies, depend on the mesh.", "Tunnelling between branches is in the conductivity, and is left out of the shares of the heat and of the medians.", "The grains' walls are taken to scatter every phonon. The values by axis within one grain have the bulk crystal's tunnelling.", "Wavevectors q are in the reciprocal axes of the conventional cell.", "The vibrations are calculated without spin–orbit coupling, which can shift them with such heavy atoms.", "The remaining notes are on the crystal's structure and ground state.", "Without spin–orbit coupling, the gap in r²SCAN+rVV10 of a compound of Pb, Bi or Po can be far wider than the real one, as it is in PbTe and Bi₂Te₃.", "With spin–orbit coupling a gap in r²SCAN+rVV10 is usually too narrow, so it needn't be nearer the real one than the gap without."], "structure": {"cell": {"a": 6.004, "c": 11.914}, "sites": [["Al", "8d", 0.2852, 0.25, 0.125], ["Bi", "4a", 0, 0, 0], ["As", "4b", 0, 0, 0.5]], "relaxed_in": "r²SCAN+rVV10", "starting_structure": "a calculated one from the Alexandria database"}, "values": {"conductivity_W_per_m_K": 19, "conductivity_by_axis_W_per_m_K": {"a": 20, "b": 20, "c": 17}, "isotopically_pure_conductivity_W_per_m_K": 19, "conductivity_in_100_nm_grains_W_per_m_K": 6.0, "conductivity_by_axis_within_one_100_nm_grain_W_per_m_K": {"a": 6.4, "b": 6.4, "c": 5.3}, "frequency_below_which_heat_is_carried_in_100_nm_grains_cm-1": {"50%": 56, "90%": 128}, "percent_of_heat_by_the_lowest_three_branches_in_100_nm_grains": 51, "lattice_thermal_diffusivity_mm2_per_s": 14, "isochoric_heat_capacity_MJ_per_m3_K": 1.4, "heat_carriers": {"median_free_path_nm": 350, "median_speed_km_per_s": 2.1, "median_lifetime_ps": 150, "percent_of_heat_capacity_that_carries_half_the_heat": 0.8}, "frequency_below_which_heat_is_carried_cm-1": {"50%": 36, "90%": 75}, "percent_of_heat_by_frequency_cm-1": {"0 to 20": 15, "20 to 40": 42, "40 to 60": 23, "60 to 80": 9, "80 to 100": 3, "100 to 120": 3, "over 120": 4}, "percent_of_heat_by_branch": {"1": 31, "2": 29, "3": 20, "4": 3, "5": 4, "6": 4, "7 to 24": 10}, "modes_that_carry_the_most_heat": [{"branch": 3, "at": "q = (1/11, 0, 0)", "equivalent_wavevectors": 4, "frequency_cm-1": 21, "speed_km_per_s": 4.1, "lifetime_ps": 540, "percent_of_heat": 5.3}, {"branch": 1, "at": "q = (1/11, 0, 0)", "equivalent_wavevectors": 4, "frequency_cm-1": 14, "speed_km_per_s": 2.8, "lifetime_ps": 1000, "percent_of_heat": 4.5}, {"branch": 3, "at": "q = (1/11, 0, 1/5)", "equivalent_wavevectors": 8, "frequency_cm-1": 34, "speed_km_per_s": 4.1, "lifetime_ps": 190, "percent_of_heat": 3.4}, {"branch": 2, "at": "q = (1/11, 0, 0)", "equivalent_wavevectors": 4, "frequency_cm-1": 15, "speed_km_per_s": 2.7, "lifetime_ps": 740, "percent_of_heat": 3.2}, {"branch": 3, "at": "q = (1/11, 1/11, 0)", "equivalent_wavevectors": 4, "frequency_cm-1": 33, "speed_km_per_s": 4.2, "lifetime_ps": 230, "percent_of_heat": 2.1}, {"branch": 1, "at": "q = (1/11, 0, 1/5)", "equivalent_wavevectors": 8, "frequency_cm-1": 15, "speed_km_per_s": 2.0, "lifetime_ps": 500, "percent_of_heat": 2.1}, {"branch": 3, "at": "q = (0, 0, 1/5)", "equivalent_wavevectors": 2, "frequency_cm-1": 23, "speed_km_per_s": 4.0, "lifetime_ps": 390, "percent_of_heat": 2.0}, {"branch": 1, "at": "q = (2/11, 1/11, 1/5)", "equivalent_wavevectors": 16, "frequency_cm-1": 28, "speed_km_per_s": 2.2, "lifetime_ps": 260, "percent_of_heat": 2.0}], "heat_capacity_weighted_anharmonic_linewidth_percent_of_frequency": 0.35, "cubic_forces_at_classical_thermal_displacements_percent_of_harmonic": 17, "four_phonon_percent_of_heat_carrying_phonons_scattering": 11, "tunnelling_percent_of_conductivity": 1}, "ground_state": {"method": "r²SCAN+rVV10", "program": "dft", "energy_above_hull_meV_per_atom": 44, "magnetic_order": "none"}, "notes_on_the_results": {"notes": ["The conductivity would be 13% higher without four-phonon scattering, and unchanged in the relaxation-time approximation.", "Our own correction for the longest sound waves, which phono3py's mesh samples poorly, gives 13% of the conductivity.", "By the fitted force constants, the lowest optical mode at Γ is 60 cm⁻¹, moving the atoms mostly perpendicular to c, with 81% of its kinetic energy on Bi and 13% on Al; and the lowest mode of the waves that double the cell, at q = (1/2, 1/2, 0), is 46 cm⁻¹, with 82% of its kinetic energy on Bi and 11% on Al.", "A separate calculation of its harmonic spectrum, by frozen waves, found no imaginary mode at its own wavevectors."]}, "run_times": {"this_property": ["Drawing of randomly displaced supercells: 1 s on 4 vCPUs (Intel Xeon).", "r²SCAN+rVV10 single point, 116 runs: from 7 s (40 atoms, 6 k-points) to 18 s (40 atoms, 12 k-points) on 16 vCPUs (AMD EPYC), summing to 22 min.", "r²SCAN+rVV10 single point, 28 runs (24 atoms): from 18 s (9 k-points) to 25 s (12 k-points) on 4 vCPUs (AMD EPYC), summing to 10 min.", "r²SCAN DFPT permittivity and Born charges with their ground state (8 atoms, 5×5×5 k-mesh, 9×9×9 k-mesh for the density and further k-points of its own for the field's response): 74 s on 16 vCPUs (AMD EPYC).", "phono3py and FourPhonon, phonon Boltzmann transport with three-phonon scattering and randomly sampled four-phonon processes, after a fit of force constants to given forces (8 atoms, 1,210 three-phonon q-points): 2.3 min on 16 vCPUs (AMD EPYC).", "Together these used 7.6 vCPU-hours."]}}